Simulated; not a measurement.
{"formula": "YFeGa2", "space_group": "Cmmm", "property": "Bader charges", "method": {"name": "r²SCAN, with Bader's analysis of the density", "program": "our DFT code", "known_error": "In our tests on over 100 crystals, our DFT code's and VASP's mean charges of an element differed by 0.01 e in the median, and by about 0.3 e at most, in perchlorates, where our DFT code's match a calculation with all the electrons."}, "notes": ["Sites are numbered by element in the order of the structure's list, and are given only where an element's atoms differ by 0.05 e or more.", "A Bader charge is not an oxidation state: in a salt it's usually smaller, and in an alloy it also counts how the atoms share the space.", "Our own script averages the atoms' charges, and gives any maximum of the density on a bond between two like atoms of a non-metal or metalloid to those atoms.", "Electrons between the atoms, as in an electride, count as an atom's unless the density has a maximum there.", "The remaining notes are on the crystal's structure and ground state.", "r²SCAN puts the magnetic metals Cr, Fe and Co too low in energy beside many of their compounds, so one that has been made can seem unstable, most of all where that element is among its competing phases.", "r²SCAN can give a metal moments that are too large, or that the real one lacks, and can choose the wrong order."], "structure": {"cell": {"a": 4.116, "b": 17.557, "c": 4.138}, "sites": [["Y", "4i", 0, 0.3545, 0], ["Fe", "4j", 0, 0.0738, 0.5], ["Ga", "2a", 0, 0, 0], ["Ga", "2c", 0.5, 0, 0.5], ["Ga", "4j", 0, 0.2109, 0.5]], "relaxed_in": "r²SCAN", "starting_structure": "a calculated one from the Open Quantum Materials Database"}, "values": {"mean_charges_e": {"Y": 1.7, "Fe": -0.38, "Ga": -0.66}, "charges_of_unlike_sites_e": {"Ga1": -0.37, "Ga2": -0.39, "Ga3": -0.93}, "mean_basin_volumes_Å3": {"Y": 16.5, "Fe": 16.2, "Ga": 21.0}}, "ground_state": {"method": "r²SCAN", "program": "our DFT code", "energy_above_hull_meV_per_atom": 142, "magnetic_order": "antiferromagnetic"}, "run_times": {"this_property": ["Our DFT code, r²SCAN single point with Bader charges (16 atoms, 288 k-points, spin-polarised): 82 s on 16 vCPUs (Intel Xeon)."]}}